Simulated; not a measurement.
{"formula": "NaMgNpBr6", "space_group": "P-31c", "property": "refractive index and optical absorption", "method": {"name": "r²SCAN+rVV10 by independent particles, moved to HSE06's gap, without excitons, local fields, phonons or spin–orbit coupling", "program": "dft", "known_error": "We have no test on magnets, and in our tests on 54 other crystals with direct gaps over 1.2 eV, it missed the refractive index measured below the gap by 3% on average."}, "notes": ["In a magnet one shift for all transitions is crude, and those within an ion's own shell, which colour many such crystals, are missing. With Np, spin–orbit coupling could lower the edge by anything from almost nothing to about 1.2 eV, and no value from this spectrum is corrected for that. If p, d or f levels of Np form a band edge, spin–orbit coupling mixes them, which can brighten a weak or forbidden transition, though not one that parity forbids, and can shrink the spread between polarisations. r²SCAN+rVV10 misplaces the f levels of Np, so the transitions from or to them are unreliable.", "Spin–orbit coupling, which is left out, splits a partly filled f shell, and may change the gap and this spectrum markedly.", "The onsets share the error of HSE06's gap. We have no test on such magnets, and in our tests on four magnetic dioxides of actinides HSE06 missed the measured gap by 0.3 eV on average.", "The remaining notes are on the crystal's structure and ground state.", "A partly filled 5f shell has several states in r²SCAN, and a calculation can end in one that is up to 0.1 eV per atom above the lowest, with another gap and another ranking of the magnetic orders.", "The ground state's moments on neptunium are the spins alone, without the orbital moments that spin–orbit coupling brings. The real moments on neptunium, and their order, may be quite different, or they may vanish.", "r²SCAN puts the filled 5f levels of neptunium too high and the empty ones too low, so the real gap may be much wider than r²SCAN's, as it was by 1.5 to 2 eV in our tests of three dioxides.", "With spin–orbit coupling a gap in r²SCAN+rVV10 is usually too narrow, so it needn't be nearer the real one than the gap without.", "r²SCAN+rVV10 can choose the wrong magnetic order, or give one to a crystal that really has none."], "caution": "The crystal's structure or ground state is in some doubt; see the notes after the results.", "values": {"refractive_index_at_long_wavelengths": 1.78, "electronic_permittivity": 3.18, "refractive_index_at_589_nm": 1.81, "refractive_index_at_589_nm_by_polarisation": {"across c": 1.83, "along c": 1.78}, "birefringence_at_long_wavelengths": 0.045, "birefringence_at_589_nm": 0.051, "abbe_number": 36, "onset_of_direct_absorption_at_1_per_μm_eV": 4.74, "onset_above_band_gap_eV": 0.98, "onset_of_direct_absorption_at_10_per_μm_eV": 4.84, "direct_absorption_at_589_nm_per_μm": 0, "efficiency_of_an_ideal_solar_cell_0.5_μm_thick_by_direct_absorption_percent": 0.1}, "structure": {"cell": {"a": 7.106, "c": 12.683}, "sites": [["Na", "2b", 0, 0, 0], ["Mg", "2c", "1/3", "2/3", 0.25], ["Np", "2d", "2/3", "1/3", 0.25], ["Br", "12i", 0.0244, 0.3609, 0.1281]], "relaxed_in": "r²SCAN+rVV10", "starting_structure": "a calculated one from the Alexandria database"}, "ground_state": {"method": "r²SCAN+rVV10", "program": "dft", "energy_above_hull_meV_per_atom": 55, "magnetic_order": "ferromagnetic", "kind_of_order_is_decided_in_this_method": false}, "notes_on_the_results": {"notes": ["Every transition is moved up by 1.80 eV, which makes the least direct gap 3.78 eV, as in HSE06. The band gap in HSE06 is 3.76 eV, and without phonons nothing is absorbed between the two.", "The transition across r²SCAN+rVV10's least direct gap, at Γ, is forbidden or nearly so: its Kane energy 2|p|²/m is under 0.01 eV. The first transition at that point whose mean Kane energy is 1 eV or more lies 2.99 eV higher.", "Direct absorption that is under 1 per μm, but can still matter in a thick piece, begins at the least direct gap of 3.78 eV.", "Some polarisation reaches 1 per μm at 4.73 eV, and at 4.88 eV all of them do, a spread of 0.15 eV. By axis, it is first reached at 4.73 eV across c and 4.88 eV along c.", "Up to 11 eV, the mean ε₂, smoothed by 0.1 eV, has peaks of 1.2 at 5.2 eV, 3.3 at 8.0 eV and 5.4 at 9.7 eV.", "The remaining notes are on the crystal's structure and ground state.", "The magnetic order is undecided, since the lowest states are too close to rank with confidence. The spins lie 7.1 Å or more apart and hardly couple, so they would be paramagnetic at all but the lowest temperatures."]}, "run_times": {"this_property": ["HSE06 single point with band energies (18 atoms, 18 k-points, bands at 3 k-points, spin-polarised): 4.0 min on 16 vCPUs (Intel Xeon).", "HSE06 single point with band energies (18 atoms, 18 k-points, bands at 3 k-points, spin-polarised): 3.8 min on 32 vCPUs (Intel Xeon).", "PBEsol+U single point, 3 runs (18 atoms, 2×2×2 k-mesh, spin-polarised): 21 s to 2.2 min each on 4 vCPUs (Intel Xeon), summing to 3.6 min.", "PBEsol+U search for the lowest filling of the orbitals (18 atoms, 2×2×2 k-mesh, spin-polarised, light settings): 7.4 min on 4 vCPUs (Intel Xeon).", "r²SCAN+rVV10 single point with independent-particle optics, 2 runs (18 atoms, 75 k-points, spin-polarised): 64 s (1 k-point for the optics, 59 empty bands) and 8.7 min (121 empty bands, k·p interpolation between the k-points) on 16 vCPUs (Intel Xeon).", "Together these used 6.4 vCPU-hours."]}}